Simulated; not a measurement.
{"formula": "Sr3Ga2Ge4", "space_group": "C2/m", "property": "optical response and colour of a metal", "method": {"name": "r²SCAN", "program": "dft", "known_error": "In our tests on 21 metals, its reflectance near 633 nm missed the measured one by 4 percentage points in the median, but by 19 to 28 in copper, TiN and AuAl₂, and in an earlier test by 38 in VN."}, "notes": ["The spectrum is that of independent particles, without local fields or spin–orbit coupling. The free electrons' damping isn't calculated, but taken as 0.1 eV. The transitions between bands are smeared by 0.1 eV, and their lifetimes, which would smooth peaks and dips, are left out.", "A reflectance is a flat surface's at normal incidence, and the colour is that of its mirror reflection in daylight. They and ε are means over polarisations. The film is free-standing and has that mean ε, and the sunlight is AM1.5G. The sphere is far smaller than the wavelength, and a value for a range is a mean over photon energy."], "structure": {"cell": {"a": 12.544, "b": 4.179, "c": 8.965, "beta": 109.71}, "sites": [["Sr", "2a", 0, 0, 0], ["Sr", "4i", 0.39, 0, 0.3161], ["Ga", "4i", 0.2971, 0, 0.6595], ["Ge", "4i", 0.1075, 0, 0.3908], ["Ge", "4i", 0.2911, 0, 0.9503]], "relaxed_in": "r²SCAN", "starting_structure": "a guess, made by putting other elements into another crystal's structure, and relaxing or resizing it with learned potentials"}, "values": {"unscreened_plasma_energy_of_free_electrons_eV": null, "polarisation_of_plasmon_and_onset": "none, as they are those of the mean ε", "lowest_plasmon_eV": null, "interband_onset_eV": null, "reflectance_percent": {"450 nm": 51, "550 nm": 49, "633 nm": 48, "650 nm": 48}, "permittivity_at_633_nm": {"ε1": 14, "ε2": 18}, "interband_ε2": {"0.5 eV": 11, "0.75 eV": 11, "1 eV": 12, "1.25 eV": 18, "1.5 eV": 18, "2 eV": 18, "3 eV": 23, "5 eV": 6.8}, "colour_CIELAB": {"L*": 76, "a*": -1, "b*": -2, "C*": 3}, "sunlight_absorbed_by_an_opaque_piece_percent": 51, "daylight_through_a_10_nm_film_percent": 21, "width_of_hyperbolic_range_eV": 0.0, "absorption_of_a_small_sphere_in_water_um2_per_um3": {"400 to 700 nm": 9.2, "700 to 1350 nm": 3.1}, "mean_interband_ε2_from_800_to_2500_nm": 14}, "ground_state": {"method": "r²SCAN", "program": "dft", "energy_above_hull_meV_per_atom": 37, "magnetic_order": "none"}, "notes_on_the_results": {"notes": ["In this method it is a semimetal, whose few free carriers depend on how the Fermi level is smeared. Their plasma energy comes out about 1.2 eV (1.4 at 24° from c, 1.2 along b and 0.7 at 43° from a), which is too rough to count as a value, and the plasmon gets none either.", "Up to 8 eV, the mean ε₂ of the transitions between bands has a local peak of 23 at 2.9 eV. It is already over 1 at 0.3 eV, the lowest energy that is looked at, so no onset is given.", "At 633 nm, depending on the polarisation, the reflectance runs from 43 to 52%, a contrast of 9 points.", "The absorption of a small sphere of it in water has no strong, clear peak between 0.5 and 5 eV, but rises to 75 μm² per μm³ by 5 eV. The sphere's plasmon needs ε₁ near −3.5 and a small ε₂.", "From 2.93 eV to 3.49 eV, ε₁ is negative for one polarisation and positive for another. But to count as hyperbolic it has to be larger in size than ε₂ in both, and no such range is 0.05 eV wide. Within that stretch it comes nearest at 3.08 eV, where ε is −6.8 + 28i along b and 4.5 + 18i nearly perpendicular to the bc plane."]}, "run_times": {"this_property": ["r²SCAN single point with independent-particle optics (9 atoms, 288 k-points, 144-point k-mesh for the optics, 134 bands, k·p interpolation between the k-points): 2.9 min on 4 vCPUs (Intel Xeon)."]}}